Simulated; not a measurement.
{"formula": "KVO2(SO4)·3H2O", "space_group": "P2_1", "property": "electric field gradients and quadrupole couplings", "method": {"name": "r²SCAN", "program": "dft", "known_error": "In our tests on 74 crystals, 83 quadrupole couplings of various elements lay typically 10% from the measured ones, and within 25% four times in five, though small ones can be far off."}, "notes": ["The gradients are for atoms at rest. Vzz is the tensor's principal value of largest size. A coupling is the size of eQVzz/h, for the isotope's tabulated quadrupole moment Q (Stone, IAEA, INDC(NDS)-0833, 2021). A site's number counts its element's sites in the structure's order.", "Our tests had no ²H. Where water or a CH₃, NH₃ or NH₄ group turns, a measured coupling is an average, and can be far smaller.", "The remaining notes are on the crystal's structure and ground state.", "In a chromate or an alkali metal's vanadate, the gap in r²SCAN can be too wide, as four were by 15 to 23% in our tests."], "caution": "Some of these results are doubtful; see the notes after them.", "structure": {"cell": {"a": 6.199, "b": 9.666, "c": 6.536, "beta": 107.1}, "sites": [["K", "2a", 0.1963, 0, 0.1868], ["V", "2a", 0.1162, 0.3459, 0.3747], ["H", "2a", 0.0368, 0.1131, 0.6584], ["H", "2a", 0.1841, 0.6174, 0.2606], ["H", "2a", 0.2677, 0.5583, 0.6941], ["H", "2a", 0.3095, 0.4229, 0.8201], ["H", "2a", 0.3914, 0.6937, 0.0764], ["H", "2a", 0.4722, 0.2015, 0.6862], ["S", "2a", 0.4189, 0.8516, 0.7338], ["O", "2a", 0.0418, 0.2903, 0.1325], ["O", "2a", 0.0571, 0.5579, 0.2744], ["O", "2a", 0.1834, 0.2048, 0.5209], ["O", "2a", 0.1849, 0.8739, 0.5833], ["O", "2a", 0.2059, 0.4654, 0.6939], ["O", "2a", 0.3765, 0.716, 0.2162], ["O", "2a", 0.4328, 0.3993, 0.3982], ["O", "2a", 0.4535, 0.7044, 0.7852], ["O", "2a", 0.4555, 0.9378, 0.9228]], "relaxed_in": "r²SCAN", "starting_structure": "a calculated one from the Materials Project"}, "values": {"sites": {"K": {"Vzz_1e21_V_per_m2": 1.33, "asymmetry": 0.88, "isotope": "39K", "quadrupole_coupling_size_MHz": 1.94, "highest_NQR_line_MHz": 1.09}, "V": {"Vzz_1e21_V_per_m2": -7.51, "asymmetry": 0.94, "Vzz_axis": "at 48° to its shortest bond (to O)", "isotope": "51V", "quadrupole_coupling_size_MHz": 9.44, "highest_NQR_line_MHz": 1.83}, "H1": {"Vzz_1e21_V_per_m2": 3.32, "asymmetry": 0.11, "isotope": "2H", "quadrupole_coupling_size_MHz": 0.229, "highest_NQR_line_MHz": 0.178}, "H2": {"Vzz_1e21_V_per_m2": 2.64, "asymmetry": 0.13, "isotope": "2H", "quadrupole_coupling_size_MHz": 0.182, "highest_NQR_line_MHz": 0.143}, "H3": {"Vzz_1e21_V_per_m2": 3.59, "asymmetry": 0.12, "isotope": "2H", "quadrupole_coupling_size_MHz": 0.248, "highest_NQR_line_MHz": 0.194}, "H4": {"Vzz_1e21_V_per_m2": 3.71, "asymmetry": 0.11, "isotope": "2H", "quadrupole_coupling_size_MHz": 0.257, "highest_NQR_line_MHz": 0.2}, "H5": {"Vzz_1e21_V_per_m2": 3.97, "asymmetry": 0.11, "isotope": "2H", "quadrupole_coupling_size_MHz": 0.274, "highest_NQR_line_MHz": 0.213}, "H6": {"Vzz_1e21_V_per_m2": 3.6, "asymmetry": 0.12, "isotope": "2H", "quadrupole_coupling_size_MHz": 0.249, "highest_NQR_line_MHz": 0.194}, "S": {"Vzz_1e21_V_per_m2": -3.17, "asymmetry": 0.29, "isotope": "33S", "quadrupole_coupling_size_MHz": 5.32, "highest_NQR_line_MHz": 2.7}, "O1": {"Vzz_1e21_V_per_m2": 6.21, "asymmetry": 0.42, "isotope": "17O", "quadrupole_coupling_size_MHz": 3.84, "highest_NQR_line_MHz": 1.12}, "O2": {"Vzz_1e21_V_per_m2": -12.3, "asymmetry": 0.7, "isotope": "17O", "quadrupole_coupling_size_MHz": 7.59, "highest_NQR_line_MHz": 2.11}, "O3": {"Vzz_1e21_V_per_m2": 4.91, "asymmetry": 0.91, "isotope": "17O", "quadrupole_coupling_size_MHz": 3.04, "highest_NQR_line_MHz": 0.816}, "O4": {"Vzz_1e21_V_per_m2": 14.3, "asymmetry": 0.32, "isotope": "17O", "quadrupole_coupling_size_MHz": 8.87, "highest_NQR_line_MHz": 2.61}, "O5": {"Vzz_1e21_V_per_m2": -13.5, "asymmetry": 0.76, "isotope": "17O", "quadrupole_coupling_size_MHz": 8.34, "highest_NQR_line_MHz": 2.3}, "O6": {"Vzz_1e21_V_per_m2": -14.1, "asymmetry": 0.78, "isotope": "17O", "quadrupole_coupling_size_MHz": 8.72, "highest_NQR_line_MHz": 2.39}, "O7": {"Vzz_1e21_V_per_m2": 14.4, "asymmetry": 0.37, "isotope": "17O", "quadrupole_coupling_size_MHz": 8.9, "highest_NQR_line_MHz": 2.6}, "O8": {"Vzz_1e21_V_per_m2": 13.1, "asymmetry": 0.07, "isotope": "17O", "quadrupole_coupling_size_MHz": 8.08, "highest_NQR_line_MHz": 2.42}, "O9": {"Vzz_1e21_V_per_m2": 12.8, "asymmetry": 0.14, "isotope": "17O", "quadrupole_coupling_size_MHz": 7.95, "highest_NQR_line_MHz": 2.38}}}, "ground_state": {"method": "r²SCAN", "program": "dft", "energy_above_hull_meV_per_atom": 3, "magnetic_order": "none"}, "notes_on_the_results": {"notes": ["By Löwdin's projections, V's d orbitals hold 3.22 electrons, and dxy + dx²−y² − (dxz + dyz)/2 − dz² is −0.25, with z along the axis of Vzz. These counts move charge from anions to cations, so they compare only between sites with like neighbours, and to about 0.03 electron. A positive imbalance makes Vzz more positive, but uneven p orbitals, which aren't counted, often outweigh it.", "Where the asymmetry is near 1, Vzz's sign and axis say little."]}, "run_times": {"this_property": ["r²SCAN single point with electric field gradients (36 atoms, 100 k-points): 18 s on 16 vCPUs (AMD EPYC).", "r²SCAN single point (36 atoms, 100 k-points): 26 s on 16 vCPUs (AMD EPYC).", "Together these used 12 vCPU-minutes."]}}